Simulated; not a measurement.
{"property": "capture of carriers at a defect's level", "host": "crystalline InGaZnO₄, with Ga and Zn ordered in rows", "formula": "InGaZnO4", "space_group": "P2/m", "defect": "a vacancy of Zn next to a vacancy of Zn", "symbol": "v_Zn–v_Zn", "level": "(-1/-2)", "method": "Every value is calculated by DFT, and not measured, in our plane-wave PAW DFT code. Each is under its method's name: the screened hybrid HSE06; DD-r²SCAN, which is r²SCAN with a share of 1/ε∞ = 0.247 of unscreened exact exchange; the middle-range hybrid HISS; or plain r²SCAN, whose gap is too narrow. The cell has 168 sites, on r²SCAN's lattice, with one mean-value k-point and smooth cutoffs centred on 510 eV (HSE06 and HISS) and 540 eV (DD-r²SCAN and r²SCAN). Each charge's start came from a search of many sites, shapes and spins in r²SCAN and HSE06, on an earlier build. HSE06 relaxed those starts. To find two states that a downhill path joins, one charge's structure is then given the other charge and relaxed. Each method relaxed both states at those spins, and followed each along the line through the minima, with closed shells kept unpolarised. Lower electronic states were searched for at both minima's structures, and not at the other points. The points take a looser SCF tolerance than the default, which moved a test's energy by under 0.2 meV. Where the carrier leaves its orbital on the defect, the difference of the two curves is extended as a straight line. Levels have Kumagai and Oba's correction (Phys. Rev. B 89, 195205), and count from that method's own band edges. The ions beyond the cell are added, as a second vibration that a point charge displaces, to the relaxation energies, Huang–Rhys factors, light, barriers and cross-sections. Cross-sections follow Alkauskas, Yan and Van de Walle (Phys. Rev. B 90, 075202), on each method's anharmonic curves. All take HSE06's electron–phonon coupling with the bands within 26 meV of the edge, uncorrected for the cell's charge, and a point charge's Sommerfeld factor at HSE06's harmonic mean mass. That analysis is by our own code. There is no spin–orbit coupling, dispersion term, vibrational entropy or narrowing of the gap by vibrations.", "lab_check": {"result": "This kind missed most of the marks that were set before it was compared with measurements. Only its levels passed. The figures are HSE06's, mostly for Si, Ge and GaN, and no gate oxide or silicon nitride was checked.", "levels": "Passed in HSE06 and DD-r²SCAN, and missed in the other two. 55 of 57 were found, and missed by 0.13 eV on average (10% of the gap), and by up to 0.67. DD-r²SCAN's missed by 0.13, HISS's by 0.18 and r²SCAN's by 0.28. Differences within a host missed by 0.14 eV, which is 90% of their mean size, though those over 0.2 eV had the right sign in 93% of pairs. The only three in oxides (Ga₂O₃ and ZnO) were all about 0.4 eV too shallow (34 to 71% of their depth). HSE06's gaps of GaN and AlN are 8% too narrow, and the other hybrids' 5 to 16% too wide. Oxides' gaps may be further off.", "relaxation_energies": "Missed. 20 were too large by 0.17 eV on average (53% of the measured mean), as an offset and not a factor, and the other hybrids' were larger still. In GaN about 0.07 eV of that comes from how the measured ones are defined. Changes within a host were good to 28%, and those over 0.1 eV had the right sign in 96% of pairs. Ten phonon energies were 37% too low, largely as they leave out the ions beyond the cell.", "light": "Missed. All 16 energies were too low, by 0.45 eV on average (17%; DD-r²SCAN's missed by 12% and HISS's by 11%) and by up to 1.3 in ZnO, though changes over 0.2 eV within a host all had the right sign. Ten widths in GaN were within 11% on average, but their order was unreliable.", "cross_sections": "Missed badly. 30 of 44 got a value. The 16 that release under three times their relaxation energy were off by a median factor of 10, and by up to 10⁵. The other 14 were off by a median factor of about 6,000, and by up to 10¹⁰ or more, nearly all too low, as were all 7 at attractive centres.", "barriers": "Missed. The cross-sections' own had a value for only 11, which missed by 0.02 eV on average, or as much as their size. Of the 16 classical barriers on the curves, 8 were under 0.1 eV, and the rest were 0.12 to 2.3 eV. So a high barrier or a small cross-section here doesn't show that the real capture is slow."}, "known_error": "A random sample, of 69 levels of 25 defects, was repeated in HSE06 in a cell about twice as large, at one k-point. In gaps over 2 eV the levels moved by 0.3% of the gap on average, the relaxation energies by 1.5% of their mean and the barriers by 5% of theirs. In narrower gaps those were 1.3%, 7% and 27%, the last mostly in a few cases. Cross-sections typically moved under twofold, but at worst by over 10⁵ (in Ge). By the later, fuller set of those repeats, about one in nine distances between the minima, and one in seven Huang–Rhys factors, moved by 10% or more. Searching 26 crossings in all coordinates changed their barriers by about 20% of their mean, and lowered 5 by over 0.1 eV. In a small cell, VASP's HSE06 repeated 172 sums of the two relaxation energies to 0.3% of their mean in the wider gaps, and to 0.5% in the narrower. In one more it ended in another electronic state, and was 55% higher. A barrier that rests on an extended curve is rough. Searching 61 defects again, with three times the random moves, found a lower state at 7 of their 183 stable charges (4%).", "definitions": "Q is the mass-weighted distance along the straight line from the higher charge's minimum (x = 0) to the lower's (x = 1). A charge's relaxation energy is its energy at the other's structure above its own minimum. Its phonon energy is from the cell's curvature along Q about that minimum, and its Huang–Rhys factor counts the phonons in its relaxation. A barrier on the curves is the least classical energy at which the two states meet, with the carrier at its band's edge. Tunnelling or a crossing off the line can make a real activation energy far lower, and a repulsive centre's field adds to it. Marcus's is (released − λ)²/4λ, for the mean relaxation energy λ, where the two are within twofold. A capture is inverted if it releases more than the final charge's relaxation energy. Light's energies are vertical ones, between the level and that band's edge. They're given where they lie in the gap and both charges keep the carrier on the defect, and don't show that it glows. A width is at half height, for a Gaussian. It takes one vibration along the line for all those in the cell, and so is narrower than they would give wherever soft and stiff ones both take part. A cross-section is for direct capture by many phonons alone, into one final structure, and is the coefficient over √(3kT/m), with the density-of-states mass. It leaves out capture through excited or hydrogen-like states, other vibrations, Auger capture and light, so a real one can be far larger. The carrier is taken to be in its band, though many oxides trap holes by themselves. A host's atom between the sites, with an empty site beside it, has sometimes just swung aside by about 1 Å, with its bonds whole. A small v is a vacancy.", "notes_with_values_in_HSE06_unless_they_name_another_method": ["Some of these results are doubtful; see the notes after them."], "band_gap_eV": {"HSE06": 3.02, "DD-r²SCAN": 4.08, "HISS": 4.04, "r²SCAN": 1.79}, "level_above_valence_band_eV": {"HSE06": 1.11, "DD-r²SCAN": 1.73, "HISS": 1.6, "r²SCAN": 0.57}, "distance_between_the_minima_u½Å": {"HSE06": 3.26, "DD-r²SCAN": 3.77, "HISS": 3.92, "r²SCAN": 0.96}, "longest_move_of_an_atom_Å": {"HSE06": 0.25, "DD-r²SCAN": 0.31, "HISS": 0.32, "r²SCAN": 0.07}, "part_of_each_relaxation_energy_from_ions_beyond_the_cell_eV": 0.26, "states": [{"charge": -1, "net_spin_μB": 1, "structure_in_HSE06": "One O lies between the sites, with 1 O at 1.48 Å and 2 Ga at 1.86 to 1.93 Å. A 5-fold site of Zn is empty, 2.83 Å from the O. A 5-fold site of Zn is empty, 2.82 Å from the O. A 4-fold site of O is empty, 1.25 Å from the O.", "relaxation_energy_eV": {"HSE06": 0.69, "DD-r²SCAN": 1.0, "HISS": 1.18, "r²SCAN": 0.36}, "phonon_energy_meV": {"HSE06": 24, "DD-r²SCAN": 25, "HISS": 26, "r²SCAN": 31}, "Huang_Rhys_factor": {"HSE06": 21.0, "DD-r²SCAN": 33.0, "HISS": 39.0, "r²SCAN": 6.8}}, {"charge": -2, "net_spin_μB": 0, "structure_in_HSE06": "One O lies between the sites, with 1 O at 1.48 Å and 2 Ga at 1.86 to 1.94 Å. A 5-fold site of Zn is empty, 2.83 Å from the O. A 5-fold site of Zn is empty, 2.83 Å from the O. A 4-fold site of O is empty, 1.26 Å from the O.", "relaxation_energy_eV": {"HSE06": 1.22, "DD-r²SCAN": 1.39, "HISS": 1.48, "r²SCAN": 0.4}, "phonon_energy_meV": {"HSE06": 29, "DD-r²SCAN": 27, "HISS": 27, "r²SCAN": 35}, "Huang_Rhys_factor": {"HSE06": 37.0, "DD-r²SCAN": 45.0, "HISS": 49.0, "r²SCAN": 7.6}}], "electron_capture": {"reaction": "v_Zn–v_Zn(-1) + e⁻ → v_Zn–v_Zn(-2)", "centre": "repulsive", "energy_released_eV": {"HSE06": 1.91, "DD-r²SCAN": 2.35, "HISS": 2.44, "r²SCAN": 1.22}, "barrier_on_the_curves_eV": {"HSE06": 0.09}, "Marcus's_barrier_eV": {"HSE06": 0.24, "DD-r²SCAN": 0.28, "HISS": 0.23, "r²SCAN": 0.47}, "emitted_light_eV": {"HSE06": 0.69, "DD-r²SCAN": 0.96, "HISS": 0.97, "r²SCAN": 0.82}, "its_width_at_0_K_eV": {"HSE06": 0.51, "DD-r²SCAN": 0.51, "HISS": 0.52, "r²SCAN": 0.36}, "absorbed_light_that_frees_the_carrier_eV": {"HSE06": 2.6, "DD-r²SCAN": 3.35, "HISS": 3.62, "r²SCAN": 1.57}, "doubts_on_the_cross_section": "With the coupling at v_Zn–v_Zn(-1) instead, HSE06 gives 2.9e-20 cm².", "direct_multiphonon_cross_section_at_300_K_cm²": {"HSE06": 1.3e-18, "DD-r²SCAN": 1.6e-19, "r²SCAN": 2.4e-21}, "its_range_among_the_hybrids_in_decades": 0.9, "in_HSE06": {"coupling_eV_per_u½Å": 0.0056, "coupling_taken_at": "v_Zn–v_Zn(-2)", "Sommerfeld_factor_at_300_K": 0.041, "coefficient_at_300_K_cm³_per_s": 3e-11, "cross_section_cm²": {"150 K": 2e-19, "450 K": 3.3e-18}, "its_activation_energy_near_300_K_eV": 0.07}}, "hole_capture": {"reaction": "v_Zn–v_Zn(-2) + h⁺ → v_Zn–v_Zn(-1)", "centre": "attractive", "energy_released_eV": {"HSE06": 1.11, "DD-r²SCAN": 1.73, "HISS": 1.6, "r²SCAN": 0.57}, "barrier_rests_on_an_extended_curve_in": "DD-r²SCAN, HISS and r²SCAN", "barrier_on_the_curves_eV": {"HSE06": "not found, as the level stops moving", "HISS": 0.03, "r²SCAN": 0.04}, "Marcus's_barrier_eV": {"HSE06": 0.01, "DD-r²SCAN": 0.06, "HISS": 0.01, "r²SCAN": 0.03}, "emitted_light_eV": {"HSE06": 0.42, "DD-r²SCAN": 0.74, "HISS": 0.42, "r²SCAN": 0.22}, "absorbed_light_that_frees_the_carrier_eV": {"HSE06": 2.33, "DD-r²SCAN": 3.12, "HISS": 3.08, "r²SCAN": 0.97}, "doubts_on_the_cross_section": "An attractive centre often captures much faster through its hydrogen-like states. A value over 2.1e-14 cm² passes what s-wave scattering allows at 300 K, so it only shows that the capture is very fast.", "direct_multiphonon_cross_section_at_300_K_cm²": {"DD-r²SCAN": 1.6e-13, "r²SCAN": 1.9e-13}, "in_HSE06": {"coupling_eV_per_u½Å": 0.043, "coupling_taken_at": "v_Zn–v_Zn(-1)", "Sommerfeld_factor_at_300_K": 35.0}}, "agreement_between_methods": {"the_level_lies": {"in the gap's lower half": "HSE06, DD-r²SCAN, HISS and r²SCAN"}, "the_lower_barrier_on_the_curves_is": {"the hole's": "DD-r²SCAN, HISS and r²SCAN"}, "the_electron's_capture_is": {"inverted": "HSE06, DD-r²SCAN, HISS and r²SCAN"}, "the_hole's_capture_is": {"inverted": "HSE06, DD-r²SCAN, HISS and r²SCAN"}, "range_of_λ_among_the_hybrids_as_percent_of_its_mean": 32}, "atoms_in_HSE06": {"orbital_that_takes_the_carrier": "By Löwdin's projections at x = 0.5 and one k-point, which can make like atoms differ, it has 59% on O7 (mostly p), 9% on O13 (mostly p) and 7% on O3 (mostly p), and 4% on the half of the atoms that is furthest from the defect.", "bonds_and_near_distances_that_change_most_Å_from_-1_to_-2": ["Zn1–O7 2.449 → 2.130", "Ga3–O13 2.182 → 2.419", "Zn1–O15 1.963 → 2.117", "O3–O7 3.042 → 3.194", "Ga4–O14 2.146 → 2.273", "Ga3–O7 1.937 → 1.826", "Ga4–O7 1.927 → 1.820", "O8–O5 3.647 → 3.703", "O3–O9 4.475 → 4.530"], "columns": "atom | place at x = 0, in Å from the defect's middle | move to x = 1, in Å | moments at x = 0 and 1, in μB | Bader charges likewise", "nearest_atoms": ["O1 | 1.03 0.60 0.83 | 0.01 0.00 0.01 | 0.00 0.00 | -0.71 -0.72", "O2 | 1.81 1.04 2.01 | 0.01 0.00 0.00 | 0.00 0.00 | -0.75 -0.75", "Ga1 | 2.10 1.22 -0.55 | 0.01 0.00 0.00 | 0.00 0.00 | 1.97 1.97", "Ga2 | 0.00 0.00 2.35 | -0.01 -0.01 0.00 | 0.00 0.00 | 2.02 2.01", "O3 | -1.52 1.01 -2.42 | 0.03 0.01 -0.02 | 0.03 0.00 | -1.25 -1.26", "O4 | 0.14 -1.81 -2.44 | 0.00 0.00 -0.01 | 0.00 0.00 | -1.26 -1.26", "O5 | 1.99 -2.72 0.06 | 0.01 0.00 0.00 | 0.00 0.00 | -1.31 -1.32", "O6 | -1.37 3.08 0.07 | 0.00 0.00 0.01 | 0.00 0.00 | -1.31 -1.31", "O7 | -3.28 -0.01 -0.16 | -0.04 -0.02 0.11 | 0.77 0.00 | -0.81 -1.32", "O8 | -1.65 -2.91 -0.07 | -0.05 0.03 0.00 | 0.00 0.00 | -1.31 -1.32", "O9 | -1.44 1.07 2.05 | 0.02 0.01 0.03 | 0.00 0.00 | -1.32 -1.32", "O10 | 0.22 -1.77 2.08 | 0.00 -0.01 -0.01 | 0.00 0.00 | -1.32 -1.32", "O11 | 1.91 3.00 -0.08 | 0.01 0.00 0.00 | 0.00 0.00 | -1.33 -1.34", "O12 | 3.55 0.15 -0.08 | 0.01 0.00 0.00 | 0.00 0.00 | -1.33 -1.34", "Zn1 | -3.12 0.14 2.28 | -0.01 -0.03 -0.21 | 0.02 0.00 | 1.35 1.36", "Ga3 | -3.14 -1.93 -0.39 | -0.01 0.11 -0.02 | 0.01 0.00 | 1.99 1.98", "Ga4 | -4.84 1.09 -0.38 | 0.08 -0.07 0.00 | 0.01 0.00 | 1.99 1.98", "O13 | -3.21 -1.75 1.78 | 0.02 -0.10 0.23 | 0.07 0.00 | -1.31 -1.35", "O14 | -4.79 1.03 1.77 | -0.06 0.04 0.13 | 0.03 0.00 | -1.32 -1.34", "O15 | -3.10 0.14 4.24 | 0.00 0.01 -0.06 | 0.00 0.00 | -1.31 -1.30"]}, "curves_in_HSE06": {"columns": "x | Q in u½Å | the cell's energy in eV above its own minimum, of v_Zn–v_Zn(-1) | of v_Zn–v_Zn(-2). Brackets mark a point that the curve leaves out, as one charge's electrons are changing their state there or before it, and a dash one that wasn't obtained.", "points": ["-1.62 | -5.29 | 2.613 | 6.279", "-1.22 | -3.99 | 1.416 | 4.568", "-0.83 | -2.71 | 0.621 | 3.129", "-0.45 | -1.47 | 0.173 | 1.983", "0.00 | 0.00 | 0.000 | 0.958", "0.25 | 0.81 | 0.044 | 0.547", "0.50 | 1.63 | 0.159 | 0.248", "0.75 | 2.44 | 0.306 | 0.064", "1.00 | 3.26 | 0.428 | 0.000", "1.37 | 4.48 | 0.660 | 0.154", "1.73 | 5.64 | (1.156) | 0.624", "2.07 | 6.75 | – | 1.433", "2.40 | 7.82 | – | 2.647"]}, "host_crystal": {"primitive_cell_Å": ["6.6346 0.0248 0.0275", "-1.6479 2.8543 0.0000", "1.6985 0.9806 8.6074"], "supercell_matrix": [[-2, -3, 1], [0, 3, -1], [-1, -3, -1]], "nearest_image_Å": 13.2, "means_over_directions_in_r²SCAN": {"optical_permittivity": 4.05, "static_permittivity": 11.9, "mean_longitudinal_optical_phonon_meV": 70}, "masses_of_one_band_and_valley_in_HSE06": {"electron": {"density_of_states": 0.25, "harmonic_mean": 0.25}, "hole": {"density_of_states": 2.1, "harmonic_mean": 1.7}}}, "notes_on_the_results": {"notes_with_values_in_HSE06_unless_they_name_another_method": ["This v_Zn–v_Zn(-1) lies 1.07 eV above the lowest that was found at that charge, and so is metastable. The level between the two charges' lowest states is at 2.18 eV from the valence band's edge.", "v_Zn–v_Zn(-2) is never the lowest charge (a negative U), by at least 0.14 eV: -1 and -3 are equal at 2.04 eV from the valence band's edge.", "In HSE06 the level stops moving along the line before it reaches the valence band. An excited state, which an extended curve may follow, or other motions could still take it there, so this doesn't show that holes are captured slowly.", "In HSE06 the carrier moves to other atoms on the way to the valence band, and the curves follow it. Its first orbital might still reach the band.", "In DD-r²SCAN and HISS the carrier changes its orbital on the defect between the minima. The curves keep to one orbital, so barriers beyond that change are less sure.", "In HISS an atom ended over 0.25 Å from its start, so the values are for another structure than HSE06's."]}, "run_times": ["HSE06 relaxation and search for lower electronic states in our DFT code, 4 runs (166 atoms): 27 to 50 s each on one H100.", "HSE06 in our DFT code: both charges' relaxations, the points of both curves, and the searches for lower electronic states (166 atoms): 272 s on one H100.", "HSE06 relaxation of the perfect supercell, and band edges in the primitive cell, in our DFT code (168 atoms): 20 s on one H200.", "HSE06 electron–phonon couplings with the band edges in our DFT code (166 atoms): 163 s on one H100.", "DD-r²SCAN in our DFT code: both charges' relaxations, the points of both curves, and the searches for lower electronic states (166 atoms): 354 s on one H100.", "DD-r²SCAN relaxation of the perfect supercell, and band edges in the primitive cell, in our DFT code (168 atoms): 27 s on one H200.", "HISS in our DFT code: both charges' relaxations, the points of both curves, and the searches for lower electronic states (166 atoms): 334 s on one H100.", "HISS relaxation of the perfect supercell, and band edges in the primitive cell, in our DFT code (168 atoms): 41 s on one H200.", "r²SCAN in our DFT code: both charges' relaxations, the points of both curves, and the searches for lower electronic states (166 atoms): 1,213 s on 32 vCPUs (AMD EPYC 9755).", "r²SCAN relaxation of the perfect supercell, and band edges in the primitive cell, in our DFT code (168 atoms): 18 s on 32 vCPUs (AMD EPYC)."]}